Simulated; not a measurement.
{"film": "PtSi", "face": "PtSi(011)", "precursor": "Pt(CH2CHCH2)2", "co_reactants": ["SiH3Cl"], "about": "A calculated cycle of thermal atomic layer deposition (ALD), in growth on one face of the film itself, so it says nothing of nucleation on another material. Its values are calculated, and use a measurement only where they say so. The precursor and the process may never have been tried, and volatility wasn't calculated. * marks an adsorbed species, (g) a gas and (s) a solid. Formulas show which atoms are joined, and no multiple bonds.", "caveat": "In rev-vdW-DF2's tests of this slab with Cl, CO and an adatom, a finer k-mesh than the energies' moved an energy of adsorption by up to 0.02 eV (1.4%), and more held layers by 0.11 eV (9.7%), where the percentages are of those energies' mean size.", "series": ["Thermal ALD on PtSi(011) with SiH3Cl, in which the metal's precursor changes", "Thermal ALD on PtSi(011) from Pt(CH2CHCH2)2, in which the co-reactant changes", "Thermal ALD from Pt(CH2CHCH2)2 and SiH3Cl, in which the film or its face changes"], "conditions": "Pt(CH2CHCH2)2 at 10 Pa for 2 s, then SiH3Cl at 100 Pa for 10 s, each followed by 5 s in vacuum.", "method": {"slab": "The slab was cut from the crystal at rev-vdW-DF2's lattice (a = 5.657, b = 3.626, c = 5.967 Å), and is 8.2 Å thick, with its lowest 50% of atoms held and Si outermost. In rev-vdW-DF2 it had the lowest surface energy of 37 endings of 9 low-index faces that aren't polar, each in its smallest cell, at chemical potentials midway between those of the film's equilibria with its two neighbouring solids.", "dft": "Plane-wave PAW DFT in our DFT code. Each adsorbed fragment and each step was calculated alone on a slab about 11 to 14 Å wide. Learned potentials proposed poses and paths, and rev-vdW-DF2 gave the structures and the adsorbates' harmonic vibrations. r²SCAN+rVV10, optB88-vdW and RPBE are single points on those. optB88-vdW is close kin to rev-vdW-DF2, so their agreement shows little. RPBE has no dispersion, and can leave a molecule unbound on those structures, which acts as a false barrier to its landing, so its kinetics means little for bulky precursors.", "network": "The steps were listed by rule: the loss of each ligand, the scissions of small fragments, chosen transfers of H and of ligands, and the ways to volatile products. A step outside that list may be faster. A metal complex or silane that any of our cycles doses is taken only in the pose in which it lands, even where a step makes it on the face. Some have a form that is lower by 0.2 to about 2 eV, so such a step can be far too slow. A larger ligand breaks down only by the one or two routes that a rough search with the learned potential PET-MAD found easiest, and takes H in one order. That choice matters: for one Ru precursor, adding other cycles' carbon fragments cut the growth 7 to 600 times, and the precursor's own deposition thousands of times.", "rates": "Harmonic transition-state theory, on the adsorbates' own modes less a saddle's lowest, with those under 50 cm⁻¹ raised to that, and ideal gases with their full entropy. There's no tunnelling, and equivalent paths count once. Diffusion and a molecule's landing in its adsorbed state are assumed to have no barrier. An atom joins or leaves a solid, with no barrier, as a bare adatom. On a flat face a lone one usually lies well above the solid, so the last ligand may leave more easily at a real step or island. A metal atom can also do so with one of the face's O, as at a kink, and in a further run with one halogen. Either can give etching, which may or may not be real. Where DFT's layers of a compound film's own elements, or of Al or Zn, gather into islands, atoms also pass straight between those and the solids, which can speed etching as well as growth, though a step's values are a lone adatom's. Other atoms first have to leave theirs.", "simulation": "Our own mean-field rate equations, with 15 sites a nm² and nothing fitted to measurements, ran from the clean face for up to 100 cycles. Residues can go on building up for thousands, so even a growth that isn't marked as still changing may later fall, or stop. By-products never return, one with a metal, Si or B but no C or H leaves no faster than its vapour pressure in that functional allows (where it isn't also a reactant, and the calculated solids and 100 Pa of O2 can make it up; RPBE's is often many powers of ten above the others', and can give false etching), and the face keeps its structure. In a cycle, residues stay on top and block the face, and a solid that their chemical potentials favour is only noted. The precursor was also run by itself, on the steps that all its cycles on this face share, and once more with its metal's carbides, nitrides, oxides and phosphides free to grow and one atomic layer of the film within reach. Any carbon of its own can also become graphite, with no barrier, in a third such run, and in no other. In those three its own O, and its N except on a nitride, are crowded as its other fragments are. No other solid has a surface of its own, so the model can miss the growth of an oxide that ends a real window. The cycles ended sooner only where they repeated exactly, or were very slow to integrate. Any others are marked as still changing if their deposit varied by over 5% plus 0.005 atoms a nm² in the last 30, unless they swing. A swing's mean can depend on the time steps. The metal and each calculated compound of the film's two elements can grow, with no barrier to nucleation or to mixing, though a bare metal atom reaches a compound only through its pure solid, and one atomic layer of the earlier film can react in each cycle, or in the whole of a reactant's run by itself. Many windows rest on that depth. Pt2Si3 is left out, as it's unstable to PtSi and Si at 300 °C in all four functionals. Si or B that nothing takes up stays adsorbed, so its dose limits itself by assumption. Bare foreign adatoms that are under 1e-20 a site name no solid, unless the face also holds islands of them, or bare carbon chains. A gas whose solids weren't calculated is assumed to have another halide's vapour pressure: PtCl2 takes PtI2's. In rev-vdW-DF2 at 300 °C, 37 pairs of one metal's like chlorides, bromides and iodides, of which at least one was under 100 Pa, differed by a mean 0.8 powers of ten (6% of the free energy of vaporisation), and Mo's and Rh's fluorides by up to 4.", "crowding": "A fragment's binding weakens as in DFT's layers of it, or of one with the same two or more atoms other than H, and steeply beyond the densest, which a small cell can make too sharp for a large ligand. Any other, and NH3, is raised by the layer's spreading pressure times its van der Waals footprint, and if it's volatile by at most its binding. Any attraction in DFT's layers is left out, unless single atoms gather into islands. A gas with a calculated vapour pressure counts as volatile above 1e-4 Pa, a sharp switch that can itself start or stop the growth. Only this cycle's own layers lend their curves, so another cycle on this face may crowd the same fragment differently. A molecule that may lie on top of the layer takes almost no room, so one that evaporates slowly can pile up past a layer. A metal complex's saddle is raised as its reactants are, and any other by the mean of its two sides. There are no hydrogen bonds between unlike species, so NH3 and H2O are hindered too much. In 5678 of our rev-vdW-DF2 calculations of a fragment or a saddle in a layer of another, made after this rule was chosen, the mean rise was 0.52 eV, and 0.80 eV by this rule, whose mean error was 0.50 eV (77% of the rises' mean size). 40% of those layers were of O, CO, Cl or F, and 75% on pure metals. A full layer can jam, since a step's products need their whole size in it, which can give a false lack of growth. Growth can be very sensitive to those sizes: making one residue 7% smaller cut one cycle's a hundredfold, and giving fragments that differ only in H their own sizes, in place of one, moved some onsets by over 200 K, in several functionals alike. The model also assumes that H crowds only H, that bare metal atoms crowd only each other, that a co-reactant's own O, N, halogen, Si, B, Al or Zn species crowd only each other (but for O beside a halide or oxide precursor), and that all the rest crowd each other. In DFT's layers those groups do crowd each other. The assumption stands in for a real layer's defects and for reactions on top of it, so the groups' amounts can add up to more than a real face holds. One further run has a single group. Where a layer was calculated in two cells, and its lone fragment binds more strongly in the wider one than in the narrower, that gain is left out, as is any smaller repulsion."}, "checks_against_measurements": ["This model missed our pass mark against published processes (70% of each outcome right, and temperatures within 50 K, better than guessing their median and 75% in order). So did an earlier version, whose cases guided its changes. It ran at its own doses, on flat faces, and is fitted to no case, but wasn't built blind to any. Growth counted, self-limited or not, at any temperature that the paper tried, unless one foreign solid stayed favoured. The figures are rev-vdW-DF2's. Its new cases are too few for a pass. Of 6 processes that grew the metal, it grew it in 3, but all of those are just old cases with one more dose. In 6 that grew an oxide or a nitride, it grew no metal, but nothing else either. For 7 precursors, its temperatures of decomposition were a mean 219 K from the published ones (42% of the absolute temperature; +162 K with its sign), or 120 K (23%; +40 K) if their carbon can become graphite, against 85 K for guessing their median. Many of the published ones are only upper bounds, and one is disputed. On the old cases, which are no test of the changes, it grew the metal in 19 of the 24 that did (RPBE in 4, and rev-vdW-DF2 in 2 if every adsorbate crowds every other), and wrongly in 3 of the 11 that didn't. It was off by 78 K (16%; +58 K) in 18 lowest reported temperatures of growth, against 47 K for guessing, and by 267 K (50%; +255 K) in 8 of decomposition, or 126 K (24%; +37 K) with graphite, against 86 K. Temperatures outside 50 to 650 °C count as those ends, and without graphite 9 of the 15 precursors didn't decompose below 650 °C. Most of the processes that grew the metal burn the ligands of Ru, Rh or Ir, and none confirms the model's growth from a chloride, or of a silicide or an aluminide.", "Against the tabulated enthalpies of 26 whole reactions of 12 precursors (halides, carbonyls and RuO₄), for each molecule of precursor, the mean absolute error was 1.57 eV (47% of the mean size) in rev-vdW-DF2, 1.59 (47%) in r²SCAN+rVV10, 1.94 (57%) in optB88-vdW and 1.76 (52%) in RPBE. Every one was too far uphill in every method, so the methods' spread doesn't show this error. VASP repeated three of them in all but RPBE, and was a further 0.05 to 0.36 eV uphill (2% to 13% of the error). In rev-vdW-DF2, 93 differences between them of over 0.3 eV (5.1 on average) were 15% off, and 95% had the right sign. So rev-vdW-DF2 missed our pass mark (0.5 eV and 15%). For 3 that burn two precursors' ligands, the mean absolute error was 5.53 eV (8.9% of the mean size) in rev-vdW-DF2, 4.46 (7.1%) in r²SCAN+rVV10, 5.67 (9.1%) in optB88-vdW and 4.88 (7.8%) in RPBE. So rev-vdW-DF2 missed our pass mark (the same).", "Against 15 barriers of small molecules on Ru, Rh, Ir and NiAl, derived from measurements (three are those of functionals that match molecular beams, one of them RPBE), the mean absolute error was 0.41 eV (46% of the mean size) in rev-vdW-DF2, 0.50 (55%) in r²SCAN+rVV10, 0.35 (39%) in optB88-vdW and 0.16 (18%) in RPBE. On average rev-vdW-DF2 put the 7 from the gas 0.56 eV (77%) too low, the 5 splittings on the surface 0.29 eV (31%) too low and the 3 recombinations 0.28 eV (22%) too high. In rev-vdW-DF2, 29 differences between them of over 0.2 eV (0.87 on average) were 58% off, and 86% had the right sign. So rev-vdW-DF2 missed our pass mark (0.2 eV and 25%, with differences under 50% off and 85% right in sign). RPBE met it. Trends between faces are barely tested. No measured case had a halogen, a precursor or a large ligand, or was on Mo or a silicide.", "Against 9 binding energies of H, O and small molecules on Ru, Rh and Ir, derived from measurements, the mean absolute error was 0.33 eV (29% of the mean size) in rev-vdW-DF2, 0.49 (43%) in r²SCAN+rVV10, 0.33 (29%) in optB88-vdW and 0.29 (25%) in RPBE. In rev-vdW-DF2, all of them were too strong. RPBE's error is mostly that of NH₃ and two alkanes, which it binds too weakly or not at all. In rev-vdW-DF2, 7 differences between them of over 0.2 eV (0.61 on average) were 25% off, and 100% had the right sign. So rev-vdW-DF2 missed our pass mark (0.2 eV and 25%, with differences under 50% off and 85% right in sign). Trends between faces are barely tested. No measured case had a halogen, a precursor or a large ligand, or was on Mo or a compound."], "this_network": {"fragments": 56, "steps": {"with a saddle": 76, "with no saddle on their lowest proposed path": 3, "with an estimated top": 1, "dropped, since a fragment of theirs falls apart by itself": 1}, "layers": 13}, "how_steps_are_given": "Each functional's list is the reaction energy and the barrier (electronic, in eV), and log10 of the rate constant per second at 200, 300 and 400 °C. All are for the bare face, and count from reactants that lie apart, so crowding changes them. A rate is the constant times each reactant's coverage, and a landing's is for one site at its dose's pressure. The bonds and the prefactor are rev-vdW-DF2's, and the prefactor goes with the electronic barrier at 300 °C. The lists of fastest steps rank only scissions, chosen transfers and desorption, and not additions or most other reverse steps, which may be faster.", "cycle": {"simulation": "rev-vdW-DF2's at 250 °C", "outcome": "self-limited growth", "its last cycle's balance for each Pt atom, to two figures, without traces but with side reactions, which an endless supply of gas can make huge": "Pt(CH2CHCH2)2(g) + 2.1 SiH3Cl(g) → PtSi(s) + 2 CH3CHCH2(g) + 1.1 SiCl2(g) + 2.2 H2(g)", "route": "One closed route along that cycle's net flows, for one unit of PtSi. Others run beside it, so its net reaction needn't be the balance.", "net": {"reaction": "Pt(CH2CHCH2)2(g) + 2 SiH3Cl(g) → PtSi(s) + 2 CH3CHCH2(g) + SiCl2(g) + 2 H2(g)", "electronic energy, and free energy at 200, 300 and 400 °C with each gas at 1 bar, in eV": {"rev-vdW-DF2": [-2.12, -3.48, -3.77, -4.06], "r²SCAN+rVV10": [-1.92, -3.28, -3.57, -3.85], "optB88-vdW": [-2.0, -3.36, -3.65, -3.93], "RPBE": [-1.71, -3.08, -3.36, -3.65]}, "agreement": "The functionals agree on the sign at 300 °C, where they differ by up to 0.41 eV, or 11% of its mean size.", "by_other_methods": {"about": "Enthalpy at 298 K, partly from measurement. The gases and the solid's free atoms are in each method, in Gaussians, with rev-vdW-DF2's vibrations. The atoms condense by their elements' measured enthalpies of sublimation (CRC Handbook, 2000), and a compound forms from its elements in rev-vdW-DF2. It has no spin–orbit coupling, whose lowering of a heavy atom would put deposition further downhill. No rate or simulation uses it. Against the tabulated enthalpies of 12 reductions of gaseous halides and oxides by H₂, the mean absolute error was 0.46 eV (20% of the mean size) in ωB97M-V, 0.55 (23%) in ωB97M(2) and 0.35 (15%) in CCSD(T). So ωB97M-V missed our pass mark (0.5 eV and 15%). On the 26 reactions by which the slabs' methods were checked, the mean absolute error was 0.72 eV (21% of the mean size) in ωB97M-V, 0.85 (25%) in ωB97M(2) and 0.32 (9.4%) in CCSD(T). On the 3 that burn ligands, the mean absolute error was 1.68 eV (2.7% of the mean size) in ωB97M-V, 1.68 (2.7%) in ωB97M(2) and 0.32 (2.1%) in CCSD(T) (on the 1 that gave a value). No scored case had Rh or Ir.", "enthalpy_at_25_°C_eV": {"CCSD(T)": -2.08, "ωB97M-V": -2.4, "ωB97M(2)": -1.87}}}, "doses": [{"dose": "Pt(CH2CHCH2)2", "sum": "Pt(CH2CHCH2)2(g) + Si* + 2 H* → PtSi(s) + 2 CH3CHCH2(g)", "steps": [{"step": "Pt(CH2CHCH2)2(g) → Pt(CH2CHCH2)2*", "rev-vdW-DF2": [-3.88, 0.0, 3.7, 3.6, 3.6], "r²SCAN+rVV10": [-4.45, 0.0, 3.7, 3.6, 3.6], "optB88-vdW": [-3.94, 0.0, 3.7, 3.6, 3.6], "RPBE": [-2.41, 0.0, 3.7, 3.6, 3.6]}, {"step": "Pt(CH2CHCH2)2* → Pt(CH2CHCH2)* + CH2CHCH2*", "rev-vdW-DF2": [-0.12, 0.56, 7.4, 8.4, 9.1], "r²SCAN+rVV10": [-0.24, 0.57, 7.3, 8.3, 9.0], "optB88-vdW": [0.02, 0.51, 7.9, 8.8, 9.5], "RPBE": [0.0, 0.4, 9.1, 9.9, 10.4], "bonds_at_the_saddle": "Pt–C 3.05 Å", "log10_prefactor": 13.3}, {"step": "Pt(CH2CHCH2)* → Pt* + CH2CHCH2*", "rev-vdW-DF2": [0.33, 0.5, 7.4, 8.3, 8.9], "r²SCAN+rVV10": [0.31, 0.51, 7.2, 8.1, 8.7], "optB88-vdW": [0.36, 0.52, 7.2, 8.1, 8.7], "RPBE": [0.4, 0.54, 6.9, 7.9, 8.5], "bonds_at_the_saddle": "Pt–C 2.71 Å", "log10_prefactor": 12.6}, {"step": "CH2CHCH2* + H* → CH3CHCH2*", "times": "2", "note": "Its lowest proposed path had no saddle. Any further barrier is the height of a pose on that path over the lowest one.", "rev-vdW-DF2": [0.04, 1.15, 1.0, 3.2, 4.7], "r²SCAN+rVV10": [0.19, 1.4, -1.7, 1.0, 2.8], "optB88-vdW": [-0.03, 1.09, 1.6, 3.6, 5.1], "RPBE": [-0.14, 0.97, 2.9, 4.8, 6.1], "log10_prefactor": 13.2}, {"step": "CH3CHCH2* → CH3CHCH2(g)", "times": "2", "rev-vdW-DF2": [1.72, 1.72, 0.3, 3.3, 5.4], "r²SCAN+rVV10": [2.05, 2.05, -3.2, 0.4, 3.0], "optB88-vdW": [1.71, 1.71, 0.4, 3.5, 5.6], "RPBE": [1.1, 1.1, 7.0, 8.9, 10.2], "log10_prefactor": 18.5}, {"step": "Pt* → Pt(s)", "reaction_energy_eV": {"rev-vdW-DF2": -0.51, "r²SCAN+rVV10": -0.51, "optB88-vdW": -0.49, "RPBE": -0.42}}, {"step": "Pt(s) + Si* → PtSi(s)", "reaction_energy_eV": {"rev-vdW-DF2": -1.54, "r²SCAN+rVV10": -1.6, "optB88-vdW": -1.52, "RPBE": -1.53}}]}, {"dose": "SiH3Cl", "sum": "2 SiH3Cl(g) → SiCl2(g) + 2 H2(g) + Si* + 2 H*", "steps": [{"step": "SiH3Cl(g) → SiH3Cl*", "times": "2", "rev-vdW-DF2": [-0.32, 0.0, 5.0, 5.0, 4.9], "r²SCAN+rVV10": [-0.35, 0.0, 5.0, 5.0, 4.9], "optB88-vdW": [-0.4, 0.0, 5.0, 5.0, 4.9], "RPBE": [0.19, 0.19, 0.5, 1.1, 1.6]}, {"step": "SiH3Cl* → SiH2Cl* + H*", "times": "2", "rev-vdW-DF2": [-1.31, 0.33, 8.6, 9.1, 9.5], "r²SCAN+rVV10": [-1.59, 0.29, 9.1, 9.5, 9.8], "optB88-vdW": [-1.24, 0.4, 7.9, 8.5, 8.9], "RPBE": [-1.35, 0.37, 8.2, 8.8, 9.2], "bonds_at_the_saddle": "Si–H 1.63 Å", "log10_prefactor": 12.0}, {"step": "SiH2Cl* → SiHCl* + H*", "times": "2", "rev-vdW-DF2": [-0.33, 0.5, 7.1, 8.0, 8.6], "r²SCAN+rVV10": [-0.35, 0.54, 6.7, 7.6, 8.3], "optB88-vdW": [-0.27, 0.58, 6.3, 7.3, 8.0], "RPBE": [-0.17, 0.69, 5.1, 6.3, 7.2], "bonds_at_the_saddle": "Si–H 2.02 Å", "log10_prefactor": 12.4}, {"step": "SiHCl* → SiCl* + H*", "times": "2", "rev-vdW-DF2": [-0.47, 0.46, 8.9, 9.7, 10.3], "r²SCAN+rVV10": [-0.59, 0.41, 9.5, 10.2, 10.7], "optB88-vdW": [-0.42, 0.52, 8.3, 9.2, 9.8], "RPBE": [-0.47, 0.47, 8.9, 9.7, 10.2], "bonds_at_the_saddle": "Si–H 1.96 Å", "log10_prefactor": 13.8}, {"step": "SiCl* → Cl* + Si*", "rev-vdW-DF2": [-0.25, 0.35, 8.9, 9.5, 10.0], "r²SCAN+rVV10": [-0.47, 0.43, 8.0, 8.8, 9.3], "optB88-vdW": [-0.22, 0.36, 8.8, 9.4, 9.9], "RPBE": [-0.34, 0.45, 7.8, 8.6, 9.2], "bonds_at_the_saddle": "Si–Cl 2.35 Å", "log10_prefactor": 12.6}, {"step": "SiCl* + Cl* → SiCl2*", "rev-vdW-DF2": [0.47, 0.84, 3.8, 5.4, 6.5], "r²SCAN+rVV10": [0.6, 0.95, 2.7, 4.4, 5.6], "optB88-vdW": [0.43, 0.85, 3.8, 5.3, 6.4], "RPBE": [0.52, 0.99, 2.2, 4.0, 5.3], "bonds_at_the_saddle": "Si–Cl 3.04 Å", "log10_prefactor": 12.8}, {"step": "SiCl2* → SiCl2(g)", "rev-vdW-DF2": [2.11, 2.11, -4.5, -0.8, 1.8], "r²SCAN+rVV10": [2.44, 2.44, -7.9, -3.6, -0.6], "optB88-vdW": [2.11, 2.11, -4.5, -0.8, 1.8], "RPBE": [1.39, 1.39, 3.2, 5.6, 7.2], "log10_prefactor": 17.8}, {"step": "2 H* → H2*", "times": "2", "rev-vdW-DF2": [1.23, 1.66, -3.5, -0.6, 1.4], "r²SCAN+rVV10": [1.59, 1.9, -6.1, -2.7, -0.3], "optB88-vdW": [1.2, 1.7, -4.0, -1.0, 1.1], "RPBE": [1.2, 1.7, -3.9, -0.9, 1.2], "bonds_at_the_saddle": "H–H 0.98 Å", "log10_prefactor": 14.0}, {"step": "H2* → H2(g)", "times": "2", "rev-vdW-DF2": [0.05, 0.05, 11.8, 11.7, 11.6], "r²SCAN+rVV10": [0.05, 0.05, 11.8, 11.8, 11.7], "optB88-vdW": [0.07, 0.07, 11.6, 11.5, 11.5], "RPBE": [-0.01, 0.0, 12.4, 12.3, 12.1], "log10_prefactor": 12.2}]}]}, "competing_reactions": {"fastest_steps_of_each_reactant_and_ligand": {"Pt(CH2CHCH2)2*": [{"step": "Pt(CH2CHCH2)2* → Pt(CH2CHCH2)* + CH2CHCH2*", "values": "as above"}, {"step": "Pt(CH2CHCH2)2* → Pt(CH2CHCH2)(CH2CHCH)* + H*", "rev-vdW-DF2": [-0.28, 0.97, 3.6, 5.2, 6.3], "r²SCAN+rVV10": [-0.48, 1.0, 3.3, 4.9, 6.0], "optB88-vdW": [-0.22, 1.03, 3.0, 4.6, 5.8], "RPBE": [-0.2, 0.95, 3.9, 5.4, 6.4], "bonds_at_the_saddle": "C–H 1.72 Å", "log10_prefactor": 13.7}, {"step": "Pt(CH2CHCH2)2* + H* → Pt(CH2CHCH2)* + CH3CHCH2*", "note": "Its top is the highest of several saddles.", "rev-vdW-DF2": [-0.08, -6.2, -2.9, -0.6], "r²SCAN+rVV10": [-0.05, 2.05, -8.1, -4.5, -1.9], "optB88-vdW": [-0.01, 1.9, -6.5, -3.1, -0.8], "RPBE": [-0.14, 1.94, -6.9, -3.5, -1.0], "bonds_at_the_saddle": "Pt–C 2.31 Å, C–H 1.50 Å", "log10_prefactor": 13.6}, {"step": "Pt(CH2CHCH2)2* → Pt(CH2CHCH2)2(g)", "rev-vdW-DF2": [3.88, 3.88, -22.7, -15.7, -10.8], "r²SCAN+rVV10": [4.45, 4.45, -28.8, -20.7, -15.0], "optB88-vdW": [3.94, 3.94, -23.3, -16.2, -11.2], "RPBE": [2.41, 2.41, -7.1, -2.8, 0.2], "log10_prefactor": 18.4}], "SiH3Cl*": [{"step": "SiH3Cl* → SiH3Cl(g)", "rev-vdW-DF2": [0.32, 0.32, 12.1, 12.5, 12.7], "r²SCAN+rVV10": [0.35, 0.35, 11.8, 12.2, 12.5], "optB88-vdW": [0.4, 0.4, 11.2, 11.8, 12.1], "RPBE": [-0.19, 0.0, 13.0, 13.1, 13.1], "log10_prefactor": 15.3}, {"step": "SiH3Cl* → SiH2Cl* + H*", "values": "as above"}, {"step": "SiH3Cl* → SiH3* + Cl*", "rev-vdW-DF2": [-1.37, 0.43, 7.3, 8.1, 8.6], "r²SCAN+rVV10": [-1.64, 0.42, 7.5, 8.2, 8.7], "optB88-vdW": [-1.31, 0.51, 6.5, 7.4, 8.0], "RPBE": [-1.38, 0.7, 4.5, 5.7, 6.6], "bonds_at_the_saddle": "Si–Cl 2.40 Å", "log10_prefactor": 11.9}], "CH2CHCH2*": [{"step": "CH2CHCH2* → CH2CHCH* + H*", "rev-vdW-DF2": [-0.36, 1.1, 3.0, 4.8, 6.1], "r²SCAN+rVV10": [-0.49, 1.17, 2.3, 4.2, 5.6], "optB88-vdW": [-0.44, 1.1, 3.1, 4.9, 6.1], "RPBE": [-0.53, 1.05, 3.6, 5.3, 6.5], "bonds_at_the_saddle": "C–H 1.41 Å", "log10_prefactor": 14.5}, {"step": "CH2CHCH2* → CH2CH* + CH2*", "rev-vdW-DF2": [0.85, 2.09, -7.3, -3.5, -0.8], "r²SCAN+rVV10": [0.88, 2.06, -6.9, -3.2, -0.5], "optB88-vdW": [0.74, 1.95, -5.8, -2.3, 0.2], "RPBE": [0.71, 1.87, -4.9, -1.5, 0.9], "bonds_at_the_saddle": "C–C 2.19 Å", "log10_prefactor": 14.9}]}, "the_precursor_alone": {"about": "One dose and purge of the precursor on the clean face at 400 °C, in rev-vdW-DF2's simulation.", "gases_given_off_less_taken_up_per_nm2": {"Pt(CH2CHCH2)2(g)": -4.4, "CH3CHCH2(g)": 2.2, "H2(g)": 1.5, "C2H2(g)": 0.0093, "C2H4(g)": 0.0067}, "left_on_each_nm2": {"CH2CHCH*": 5.1, "SiCH2CHCH2*": 1.6, "Pt*": 0.095}, "one_of_its_routes": "PtSi(s) + Pt(CH2CHCH2)2(g) → Pt2Si(s) + CH3CHCH2(g) + CH2CHCH*", "steps": [{"step": "Pt(CH2CHCH2)2(g) → Pt(CH2CHCH2)2*", "values": "as above"}, {"step": "Pt(CH2CHCH2)2* → Pt(CH2CHCH2)* + CH2CHCH2*", "values": "as above"}, {"step": "Pt(CH2CHCH2)* → Pt* + CH2CHCH2*", "values": "as above"}, {"step": "CH2CHCH2* → CH2CHCH* + H*", "values": "as above"}, {"step": "CH2CHCH2* + H* → CH3CHCH2*", "values": "as above"}, {"step": "CH3CHCH2* → CH3CHCH2(g)", "values": "as above"}, {"step": "Pt* → Pt(s)", "values": "as above"}, {"step": "2 PtSi(s) → Pt2Si(s) + Si*", "reaction_energy_eV": {"rev-vdW-DF2": 0.81, "r²SCAN+rVV10": 0.72, "optB88-vdW": 0.77, "RPBE": 0.7}}, {"step": "Pt(s) + Si* → PtSi(s)", "values": "as above"}]}, "by_thermodynamics": {"about": "Each reactant's most favourable overall reaction by itself or with the film, whatever its rate, among the calculated solids and this network's gases, by rev-vdW-DF2's free energy at 300 °C.", "Pt(CH2CHCH2)2": {"reaction": "PtSi(s) + Pt(CH2CHCH2)2(g) → Pt2Si(s) + 7/2 C(s) + 5/2 CH4(g)", "electronic energy, and free energy at 200, 300 and 400 °C with each gas at 1 bar, in eV": {"rev-vdW-DF2": [-4.88, -5.68, -5.83, -5.97], "r²SCAN+rVV10": [-5.2, -5.99, -6.15, -6.29], "optB88-vdW": [-4.94, -5.74, -5.89, -6.04], "RPBE": [-4.13, -4.93, -5.08, -5.23]}, "agreement": "The functionals agree on the sign at 300 °C, where they differ by up to 1.07 eV, or 19% of its mean size."}, "SiH3Cl": {"reaction": "SiH3Cl(g) → 3/4 Si(s) + 1/4 SiCl4(g) + 3/2 H2(g)", "electronic energy, and free energy at 200, 300 and 400 °C with each gas at 1 bar, in eV": {"rev-vdW-DF2": [-0.21, -0.53, -0.59, -0.65], "r²SCAN+rVV10": [-0.18, -0.5, -0.56, -0.62], "optB88-vdW": [-0.17, -0.5, -0.56, -0.62], "RPBE": [-0.01, -0.33, -0.39, -0.45]}, "agreement": "The functionals agree on the sign at 300 °C, where they differ by up to 0.20 eV, or 38% of its mean size."}}, "decomposition_in_the_gas": {"method": "Single points in Gaussian bases in our DFT code, on PBE0-D3(BJ) structures, for the single steps that a search with the learned potential OrbMol-v2 found likeliest. Saddles have transition-state theory's rates, and bonds that break without one a ceiling, from rejoining at every collision. The rates are for 10 Pa of the vapour in 100 Pa of N2, and are forward ones alone, so less is lost where the products rejoin. Surfaces, chains and routes of several steps aren't counted, and can be far faster. Against 5 measured rates of silanes' and aluminium alkyls' eliminations at high pressure, the rates were off by a mean factor of 18.1 in ωB97M-V, 19.8 in PBE0-D3(BJ) and 86.0 in r²SCAN-D4. As free-energy barriers, in ωB97M-V, 8 differences between them of over 0.2 eV (0.68 on average) were 29% off, and 100% had the right sign. So ωB97M-V missed our pass mark (tenfold, with differences under 50% off and 85% right in sign). No transition metal's rate was checked, nor the slowing at low pressure. These rates aren't in the simulation.", "Pt(CH2CHCH2)2": {"fastest_at_400_°C": "Pt(CH2CHCH2)2 → PtH(CH2CHCH2) + CH2CCH2", "log10 of a ceiling on the calculated channels' forward rate per second at 200, 300 and 400 °C": {"ωB97M-V": [-9.5, -4.4, -0.8], "PBE0-D3(BJ)": [-10.9, -5.5, -1.8], "r²SCAN-D4": [-9.6, -4.4, -0.8], "ωB97M(2)": [-11.7, -6.2, -2.3], "CCSD(T)": [-9.8, -4.7, -1.0]}}, "SiH3Cl": {"fastest_at_400_°C": "SiH3Cl → SiHCl + H2", "log10 of the calculated channels' forward rate per second at 200, 300 and 400 °C": {"ωB97M-V": [-16.1, -11.2, -7.7], "PBE0-D3(BJ)": [-14.9, -10.2, -6.9], "r²SCAN-D4": [-14.4, -9.8, -6.6], "ωB97M(2)": [-17.2, -12.1, -8.5], "CCSD(T)": [-16.5, -11.5, -8.0]}}}}, "simulated_growth": {"about": "Simulated every 25 °C. Growth is the metal's atoms a nm² in the last cycle, and counts from 0.15. It's unlimited, as in chemical vapour deposition, if it's over 30 or if a dose of the precursor by itself still deposits over a quarter as much after 200 to 1,900 s of it, on the shared steps, which lack any traps or routes that this cycle's add. That deposit may then still be changing, by tenfold or more. What one reactant deposits otherwise is named at about that share, and etching is a net loss of the metal. Such rates assume an endless supply of gas. Self-limited growth needn't be saturated, since the cycle may clear the residues that stop a reactant by itself. A window is where growth is self-limited, the metal's share of the deposit is within 9 at.% of the film's, the precursor doesn't go on depositing with its residues, and no foreign solid is named. One is named only if it's favoured at the end of every dose (in unlimited growth, of the precursor's), among the elements and the incomplete set of compounds, nearly all binary, that were calculated. The face also has to hold over one atom a nm² of each of its foreign elements, even if only in whole ligands, so a solid may be favoured within a window too. Of several, the one that gains most for each of its atoms is named, though another may be more stable. Where the cycles swing, and no solid passes that test in all of them, one that passes it in over half of them is named. All four functionals put every checked deposition from a halide, a carbonyl or RuO4 too far uphill, by about half of its enthalpy's mean size, so a lack of growth, or etching, may be false even where they agree.", "doubt": "Any metal from the precursor by itself grows at this compound face's rates, though it would soon cover the face, so such growth may be false. The precursor's carbon has no sink in the model's main runs, so any that stays shuts the face, and limits the growth by assumption. A lack of deposition by the precursor alone, or a window's upper end, is therefore no sign that it's stable. In the other limit, if its carbon can also become graphite with no barrier, which may be too easy, the precursor alone first goes on depositing at 450 °C in rev-vdW-DF2. Only bare C atoms and chains become graphite, so any other fragments can jam the face, and delay that by over 100 K. Near or below the simulated amounts of Si*, DFT's layers rebuild the face or react, so their saturation is unsure, and a real face may go on reacting. Whether rev-vdW-DF2 has a window rests on which adsorbates are assumed to crowd each other.", "rev-vdW-DF2": {"outcomes": {"50 to 225 °C": "no growth of PtSi", "250 °C": "self-limited growth", "275 to 375 °C": "no growth of PtSi, with solid C favoured", "400 to 425 °C": "self-limited growth, with solid C favoured", "450 to 650 °C": "unlimited growth, with solid C favoured"}, "°C": [100, 150, 200, 250, 300, 350, 400], "Pt in a cycle": [0, 0.0079, 0.038, 0.55, 0.043, 0.034, 0.15], "Si in a cycle": [0, 0, 0.024, 0.55, 0.043, 0.034, 0.15], "Pt from the precursor alone, with no sink for its carbon": [0, 0, 0, 0, 0, 0, 0.0081], "Pt from the precursor alone, if its residues can form solids, and its carbon graphite, with no barrier": [0, 0, 0, 0, 0, 0, 0.012], "still_changing_in_the_last_cycle": "50 and 250 °C", "earlier_cycles_that_did_grow_where_the_last_doesn't,_if_ten_or_more": {"75 °C": 20, "275 °C": 48, "300 °C": 15}, "C left in broken ligands by its first dose": [19, 20, 21, 22, 20, 20, 20], "at_225_°C_where_the_cycles_give_no_growth": {"left_on_each_nm2": {"Cl*": 5.1, "CH2CHCH*": 5.0, "H*": 5.0}, "most_limiting_step": "SiH3Cl* → SiH2Cl* + H*, in the dose and purge of SiH3Cl. Its barrier on the bare face is 0.33 eV. Made ten times faster both ways, it raises the growth a few cycles later from 0.096 to 0.3, the most of 14 tried that pile up no residue. Over the last 20 of 200 more cycles the mean growth is 0.28 with that haste, and 0.096 without."}}, "r²SCAN+rVV10": {"outcomes": {"50 to 250 °C": "no growth of PtSi", "275 to 425 °C": "no growth of PtSi, with solid C favoured", "450 °C": "self-limited growth, with solid SiC favoured", "475 to 650 °C": "unlimited growth, with solid C favoured"}, "°C": [100, 150, 200, 250, 300, 350, 400], "Pt in a cycle": [0, 0, 0.0095, 0.047, 0.03, 0, 0.011], "Si in a cycle": [0, 0.0065, 0.0085, 0.045, 0.03, 0, 0.011], "Pt from the precursor alone, with no sink for its carbon": [0, 0, 0, 0, 0, 0, 0], "Pt from the precursor alone, if its residues can form solids, and its carbon graphite, with no barrier": [0, 0, 0, 0, 0, 0, 0], "still_changing_in_the_last_cycle": "150 to 175 and 225 to 325 °C", "earlier_cycles_that_did_grow_where_the_last_doesn't,_if_ten_or_more": {"300 °C": 17, "325 °C": 10}, "C left in broken ligands by its first dose": [20, 22, 22, 23, 22, 21, 21], "at_400_°C_where_the_cycles_give_no_growth": {"left_on_each_nm2": {"Si*": 16, "CH2CHCH*": 5.1, "H*": 0.2}, "most_limiting_step": "CH2CHCH2* + H* → CH3CHCH2*, in the dose and purge of Pt(CH2CHCH2)2. Its barrier on the bare face is 1.40 eV. Made ten times faster both ways, it raises the growth a few cycles later from 0.011 to 0.065, the most of 18 tried that pile up no residue. Over the last 20 of 200 more cycles the mean growth is 0.08 with that haste, and 0.011 without."}}, "optB88-vdW": {"outcomes": {"50 to 225 °C": "no growth of PtSi", "250 °C": "self-limited growth", "275 °C": "self-limited growth, with solid C favoured", "300 to 400 °C": "no growth of PtSi, with solid C favoured", "425 °C": "no growth of PtSi, with solid SiC favoured", "450 °C": "self-limited growth, with solid SiC favoured", "475 to 650 °C": "unlimited growth, with solid C favoured"}, "°C": [100, 150, 200, 250, 300, 350, 400], "Pt in a cycle": [0, 0, 0.03, 0.43, 0.02, 0.017, 0.034], "Si in a cycle": [0, 0, 0.018, 0.43, 0.02, 0.017, 0.034], "Pt from the precursor alone, with no sink for its carbon": [0, 0, 0, 0, 0, 0, 0], "Pt from the precursor alone, if its residues can form solids, and its carbon graphite, with no barrier": [0, 0, 0, 0, 0, 0, 0], "still_changing_in_the_last_cycle": "50 and 275 °C", "earlier_cycles_that_did_grow_where_the_last_doesn't,_if_ten_or_more": {"75 °C": 15, "300 °C": 38, "325 °C": 13}, "C left in broken ligands by its first dose": [21, 22, 23, 22, 20, 20, 20], "at_225_°C_where_the_cycles_give_no_growth": {"left_on_each_nm2": {"Cl*": 5.1, "CH2CHCH*": 5.0, "H*": 5.0}, "most_limiting_step": "SiH3Cl* → SiH2Cl* + H*, in the dose and purge of SiH3Cl. Its barrier on the bare face is 0.40 eV. Made ten times faster both ways, it raises the growth a few cycles later from 0.068 to 0.24, the most of 12 tried that pile up no residue. Over the last 20 of 200 more cycles the mean growth is 0.19 with that haste, and 0.066 without."}}, "RPBE": {"outcomes": {"50 to 225 °C": "no growth of PtSi", "250 to 375 °C": "no growth of PtSi, with solid C favoured", "400 to 475 °C": "self-limited growth, with solid C favoured", "500 °C": "unlimited growth, with solid C favoured", "525 to 650 °C": "unlimited growth, off the film's composition, with solid C favoured"}, "°C": [100, 150, 200, 250, 300, 350, 400], "Pt in a cycle": [0, 0.0053, 0.0066, 0.02, 0, 0.015, 0.15], "Si in a cycle": [0, 0, 0.0054, 0.024, 0, 0.015, 0.15], "Pt from the precursor alone, with no sink for its carbon": [0, 0, 0, 0, 0, 0, 0], "Pt from the precursor alone, if its residues can form solids, and its carbon graphite, with no barrier": [0, 0, 0, 0, 0, 0, 0], "still_changing_in_the_last_cycle": "275 to 300 and 425 °C", "earlier_cycles_that_did_grow_where_the_last_doesn't,_if_ten_or_more": {"375 °C": 14}, "C left in broken ligands by its first dose": [22, 23, 21, 19, 15, 15, 15], "at_375_°C_where_the_cycles_give_no_growth": {"left_on_each_nm2": {"CH2CHCH*": 5.1, "Cl*": 4.7, "Si*": 0.16, "H*": 0.11}, "most_limiting_step": "SiH3Cl* → SiH2Cl* + H*, in the dose and purge of SiH3Cl. Its barrier on the bare face is 0.37 eV. Made ten times faster both ways, it raises the growth a few cycles later from 0.073 to 0.43, the most of 10 tried that pile up no residue. Over the last 20 of 200 more cycles the mean growth is 0.22 with that haste, and 0.077 without."}}, "rev-vdW-DF2, if every adsorbate crowds every other": {"50 to 300 °C": "no growth of PtSi", "325 to 500 °C": "no growth of PtSi, with solid C favoured", "525 °C": "self-limited growth, with solid C favoured", "550 °C": "self-limited growth", "575 °C": "unlimited growth, with solid C favoured", "600 to 650 °C": "no growth of PtSi"}, "rev-vdW-DF2, if a metal atom can join or leave the film with one halogen, as at a kink": {"50 to 225 °C": "no growth of PtSi", "250 °C": "self-limited growth", "275 to 375 °C": "no growth of PtSi, with solid C favoured", "400 to 425 °C": "self-limited growth, with solid C favoured", "450 to 650 °C": "unlimited growth, with solid C favoured"}}, "one_simulated_cycle": {"about": "Cycle 100 of rev-vdW-DF2's simulation at 250 °C, on each nm². Only the largest amounts are given.", "doses": [{"dose": "Pt(CH2CHCH2)2", "gases_given_off_less_taken_up": {"Pt(CH2CHCH2)2(g)": -0.55, "CH3CHCH2(g)": 0.35, "SiCl2(g)": 0.3, "H2(g)": 0.15}, "left_after_its_purge": {"CH2CHCH*": 5.1, "H*": 4.1, "SiCH2CHCH2*": 2.7, "SiClCH2CHCH2*": 0.47, "Cl*": 0.23}, "change_in_solids": {"PtSi(s)": 0.51}}, {"dose": "SiH3Cl", "gases_given_off_less_taken_up": {"SiH3Cl(g)": -1.2, "H2(g)": 1.0, "CH3CHCH2(g)": 0.73, "SiCl2(g)": 0.29}, "left_after_its_purge": {"CH2CHCH*": 5.1, "H*": 4.7, "SiCH2CHCH2*": 1.8, "Si*": 1.6, "Cl*": 0.65, "SiClCH2CHCH2*": 0.61}, "change_in_solids": {"PtSi(s)": 0.037}}], "atoms_still_piling_up_in_each_cycle": {"H": 0.083, "C": 0.05, "Si": 0.014}}, "simulated_window_up_to_400_°C": {"rev-vdW-DF2": "250 °C", "r²SCAN+rVV10": "none", "optB88-vdW": "250 °C", "RPBE": "none", "agreement": "The functionals disagree on whether there is one.", "rev-vdW-DF2, if every adsorbate crowds every other": "none", "rev-vdW-DF2, if a metal atom can join or leave the film with one halogen, as at a kink": "250 °C", "what the precursor's own deposition leaves of each window if its carbon can also become graphite with no barrier": {"rev-vdW-DF2": "250 °C", "optB88-vdW": "250 °C"}, "caveat": "Within rev-vdW-DF2's window, a long dose of the precursor by itself favours solid C. It might go on decomposing on that solid, which the model can't show, so a real window may end far lower.", "self-limited growth, without the window's other conditions": {"rev-vdW-DF2": "250 and 400 °C", "r²SCAN+rVV10": "none", "optB88-vdW": "250 to 275 °C", "RPBE": "400 °C"}}}